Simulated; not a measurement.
{"formula": "Y4Co16B3C", "space_group": "P-6m2", "property": "relaxed structure and formation energy", "method": {"name": "r²SCAN", "program": "dft", "known_error": "On magnetic metals in our tests, it missed measured formation enthalpies by 0.08 eV per atom and volumes by 2% on average. Its competing phases and elements may have used any of our builds. Put on one zero, their energies agreed within 0.13 meV per atom in nine of ten, but about one magnetic run in fifty ended in another state."}, "notes": ["A learned potential took the relaxation's first steps, and DFT finished it. No distortion of lower symmetry was looked for, except any that an order of spins or orbitals brings, so the crystal may be unstable against one.", "The hull is built from a list of measured and predicted phases of these elements, in the same method. Most of those were relaxed by a learned potential and then loosely by DFT, which in a few left the potential's cell as it was.", "In our tests the cohesive energies of 22 transition metals missed by 0.4 eV per atom on average, and a compound carries its elements' errors in proportion.", "The states at the Fermi level are averaged over about 0.1 eV.", "A label such as Y1 counts that element's sites, in the structure's order.", "Our list of phases has no other structure of this formula, so none was compared.", "The relaxed crystal is itself among the listed phases, one from the Materials Project.", "r²SCAN puts the magnetic metals Cr, Fe and Co too low in energy beside many of their compounds, so one that has been made can seem unstable, most of all where that element is among its competing phases. In our tests, the formation energies of CoSb, Co₂P, Zr₂Co, HfCo₂, FeGe, FeSi and Cr₃Si lay about 0.1 to 0.2 eV per atom above measured ones, but those of Pt's alloys with Cr or Fe (CrPt₃, FePt, FePt₃ and Fe₃Pt) lay about as far below.", "r²SCAN can give a metal moments that are too large, or that the real one lacks, and can choose the wrong order."], "caution": "Some of these results are doubtful; see the notes after them.", "structure": {"cell": {"a": 5.027, "c": 13.38}, "sites": [["Y", "1a", 0, 0, 0], ["Y", "1b", 0, 0, 0.5], ["Y", "2g", 0, 0, 0.2521], ["Co", "2h", "1/3", "2/3", 0.2532], ["Co", "2i", "2/3", "1/3", 0.2508], ["Co", "6n", 0.4998, 0.5002, 0.108], ["Co", "6n", 0.502, 0.498, 0.3975], ["B", "1c", "1/3", "2/3", 0], ["B", "1d", "1/3", "2/3", 0.5], ["B", "1e", "2/3", "1/3", 0], ["C", "1f", "2/3", "1/3", 0.5]], "relaxed_in": "r²SCAN", "before_relaxation": {"source": "a calculated one from the Materials Project", "space_group": "P-6m2", "cell": {"a": 5.021, "c": 13.5}, "sites": [["Y", "1a", 0, 0, 0], ["Y", "1b", 0, 0, 0.5], ["Y", "2g", 0, 0, 0.2512], ["Co", "2h", "1/3", "2/3", 0.253], ["Co", "2i", "2/3", "1/3", 0.25], ["Co", "6n", 0.4997, 0.5003, 0.1059], ["Co", "6n", 0.502, 0.498, 0.3989], ["B", "1c", "1/3", "2/3", 0], ["B", "1d", "1/3", "2/3", 0.5], ["B", "1e", "2/3", "1/3", 0], ["C", "1f", "2/3", "1/3", 0.5]]}}, "values": {"formation_energy_eV_per_atom": -0.167, "energy_above_hull_meV_per_atom": 84, "cohesive_energy_eV_per_atom": 5.1, "band_gap_eV": 0.0, "states_at_fermi_level_per_eV_per_atom": 0.69, "unenhanced_sommerfeld_coefficient_mJ_per_K2_per_mol_of_atoms": 1.62, "density_g_per_cm3": 7.62, "volume_Å3_per_atom": 12.2, "magnetic_order": "ferromagnetic", "kind_of_order_is_decided_in_this_method": false, "net_moment_μB_per_formula_unit": 17.37, "dimensions_of_bonding": 3, "is_polar": false, "nearest_neighbours_Å": {"Co–C": 1.98, "Co–B": 2.01, "Co–Co": 2.4, "Y–Co": 2.86}, "neighbours": {"Y1": "12 Co at 2.90 Å, 6 B at 2.90 Å and 2 Y at 3.37 Å", "Y2": "12 Co at 2.86 Å, 3 C at 2.90 Å, 3 B at 2.90 Å and 2 Y at 3.32 Å", "Y3": "18 Co (6 at 2.90, 6 at 3.17 and 6 at 3.18 Å) and 2 Y at 3.32 and 3.37 Å", "Co1 and Co2": "9 Co (6 at 2.40 to 2.43 and 3 at 2.90 Å) and 3 Y at 2.90 Å", "Co3": "2 B at 2.05 Å (90° apart), 6 Co at 2.40 to 2.52 Å and 4 Y (2 at 2.90 and 2 at 3.17 Å) [1 more Co at 2.89 Å]", "Co4": "1 C at 1.98 Å, 1 B at 2.01 Å (C–Co–B 93°), 7 Co at 2.43 to 2.74 Å and 4 Y (2 at 2.86 and 2 at 3.18 Å)", "B1 and B3": "6 Co at 2.05 Å and 3 Y at 2.90 Å [BCo₆Y₃ tricapped trigonal prism]", "B2": "6 Co at 2.01 Å and 3 Y at 2.90 Å [BCo₆Y₃ tricapped trigonal prism]", "C": "6 Co at 1.98 Å and 3 Y at 2.90 Å [CCo₆Y₃ tricapped trigonal prism]"}, "lowest_mixture_of_other_formulas": [{"formula": "YCo11", "space_group": "I4_1/amd", "share_of_atoms": 0.48, "formation_energy_eV_per_atom": -0.06, "structure_is_from": "our own calculations"}, {"formula": "YCo2B2", "space_group": "I4/mmm", "share_of_atoms": 0.312, "formation_energy_eV_per_atom": -0.526, "structure_is_from": "the Materials Project"}, {"formula": "YCoC", "space_group": "P4_2/mmc", "share_of_atoms": 0.125, "formation_energy_eV_per_atom": -0.37, "structure_is_from": "the Materials Project"}, {"formula": "Y3Co8", "space_group": "Im-3m", "share_of_atoms": 0.083, "formation_energy_eV_per_atom": -0.14, "structure_is_by_analogy": true}], "energy_above_that_mixture_meV_per_atom": 84}, "notes_on_the_results": {"notes": ["Through its 3 C, Y2 shares corners with 6 Y (Y–C–Y 120°). That count leaves out Co and B.", "The formation energy is relative to hcp Y (ferromagnetic in r²SCAN, unlike the real metal; the moments lower that metal by about 40 meV per Y atom), ferromagnetic fcc Co (lower in r²SCAN than its usual form), α-rhombohedral B and graphite.", "The magnetic order is undecided, since no other order was obtained on this structure.", "A distortion to a lower symmetry strains the crystal by up to 0.4% and shifts atoms by up to 0.03 Å, which is averaged out in the structure that is given."]}, "run_times": {"relaxation_and_ground_state": ["The learned potential PET-OMat, first guess at the structure, which DFT may not use (24 atoms): 8 s on 4 vCPUs (Intel Xeon).", "r²SCAN single point, 5 runs (24 atoms, spin-polarised): from 3.1 min (192 k-points, light settings) to 21 min (400 k-points) on 4 vCPUs, summing to 43 min.", "r²SCAN single point, 13 runs (24 atoms, 192 k-points, spin-polarised, light settings): 29 s to 9.6 min each on 16 vCPUs, summing to 55 min.", "r²SCAN single point, 3 runs (24 atoms, 192 k-points, spin-polarised, light settings): 63 to 74 s each on one H100 GPU, summing to 3.4 min.", "r²SCAN single point, 3 runs (24 atoms, 192 k-points, spin-polarised, light settings): 5.9 to 11 min each on 32 vCPUs, summing to 23 min.", "r²SCAN relaxation, 2 runs (24 atoms, spin-polarised): 37 s (192 k-points, 8 steps) and 47 s (400 k-points, 6 steps) on one H100 GPU.", "r²SCAN relaxation (24 atoms, 192 k-points, spin-polarised, 8 steps): 25 min on 16 vCPUs (AMD EPYC).", "r²SCAN single point, 23 runs: from 19 s (24 atoms, 192 k-points, light settings) to 18 min (24 atoms, 192 k-points, spin-polarised, light settings) on 4 vCPUs, summing to 1.8 h.", "r²SCAN single point, 32 runs (spin-polarised, light settings): from 15 s to 8.3 min (both of those: 24 atoms, 192 k-points) on 16 vCPUs, summing to 71 min.", "r²SCAN single point, 3 runs (spin-polarised, light settings): from 6 s (48 atoms, 128 k-points) to 7 s (48 atoms, 96 k-points) on one H100 GPU, summing to 19 s.", "r²SCAN single point, with its SCF unconverged, 9 runs (24 atoms, 192 k-points, spin-polarised, light settings): 7.8 to 20 min each on 4 vCPUs, summing to 2.3 h.", "r²SCAN single point, with its SCF unconverged, 2 runs (24 atoms, 192 k-points, spin-polarised, light settings): 7.2 to 10 min each on 16 vCPUs.", "r²SCAN relaxation, 4 runs (24 atoms, spin-polarised): from 1.9 min to 5.6 min (both of those: 192 k-points, 7 steps) on 16 vCPUs, summing to 14 min.", "r²SCAN relaxation (24 atoms, 192 k-points, spin-polarised, 7 steps): 7 s on one H100 GPU.", "r²SCAN relaxation (24 atoms, 192 k-points, spin-polarised, 7 steps): 2.5 min on 4 vCPUs (AMD EPYC 9R45).", "r²SCAN relaxation, with its SCF unconverged (24 atoms, 192 k-points, spin-polarised): 22 s on one H100 GPU.", "r²SCAN single point with band energies (24 atoms, 324 k-points, bands at 219 k-points, spin-polarised): 11 s on one H100 GPU.", "Together these used 81 vCPU-hours and 5.8 min of an H100."]}}